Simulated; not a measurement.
{"formula": "Ca4Si2O7F2", "space_group": "P2_1/c", "property": "large polarons", "method": {"name": "r²SCAN, by Fröhlich's model and Feynman's solution of it, from the band masses, the Born charges and the vibrations at Γ", "program": "dft", "known_error": "In our tests on six simple semiconductors and halides, the electrons' coupling lay within 20% of the value that follows from measurements in five (listed by Devreese, arXiv:cond-mat/0004497) and was half of it in CuCl (whose measured phonon we took from memory), and holes, edges of d or f bands and compounds of Pb, Bi or Po weren't tested."}, "notes": ["Masses are in electron masses, at the polar phonons' energy from each band edge, and α is the Fröhlich coupling. The model leaves out short-range forces, which can trap a carrier whatever its α.", "Here k is in the reciprocal vectors of the cell that is given.", "The remaining notes are on the crystal's structure and ground state.", "The gap in r²SCAN is typically 20 to 30% too narrow, by our tests."], "structure": {"cell": {"a": 7.524, "b": 10.527, "c": 10.88, "beta": 109.5}, "sites": [["Ca", "4e", 0.0296, 0.0847, 0.3159], ["Ca", "4e", 0.1639, 0.6326, 0.586], ["Ca", "4e", 0.3298, 0.1351, 0.9239], ["Ca", "4e", 0.4703, 0.5964, 0.2007], ["Si", "4e", 0.227, 0.194, 0.6326], ["Si", "4e", 0.3477, 0.6918, 0.8778], ["O", "4e", 0.0887, 0.2358, 0.4904], ["O", "4e", 0.2184, 0.0467, 0.67], ["O", "4e", 0.2291, 0.2187, 0.2559], ["O", "4e", 0.2209, 0.7195, 0.2599], ["O", "4e", 0.3024, 0.5447, 0.8374], ["O", "4e", 0.3612, 0.7324, 0.0242], ["O", "4e", 0.4363, 0.2292, 0.6209], ["F", "4e", 0.0748, -0.0005, 0.8968], ["F", "4e", 0.4274, 0.505, 0.6003]], "relaxed_in": "r²SCAN", "starting_structure": "a measured one from the Crystallography Open Database"}, "values": {"electron_frohlich_coupling": 2.94, "electron_polaron_binding_meV": 184, "electron_polaron_mass_m_e": 0.99, "hole_frohlich_coupling": null, "hole_polaron_binding_meV": null, "hole_polaron_mass_m_e": null, "mean_longitudinal_polar_phonon_meV": 60}, "ground_state": {"method": "r²SCAN", "program": "dft", "energy_above_hull_meV_per_atom": 0, "magnetic_order": "none"}, "notes_on_the_results": {"notes": ["ε∞ is 2.65 and ε₀ is 8.43, and 1/ε∞ − 1/ε₀, as a mean over directions, is 0.258. The longitudinal polar modes that screen most lie between 35 and 130 meV. One mean stands for them only roughly.", "Electrons, at Γ: the conductivity mass is 0.53, and α uses ⟨√m⟩² = 0.53. Summed over the polar modes, α is 2.94, and with a mean phonon of 60 meV the length √(ħ/2mω) is 10.9 Å. The polaron is bound by 184 meV, and its mass is 0.99.", "Holes, at the zone-boundary point k = (0.5, 0, 0): their bands are flat in some direction, so they have no mass, and the model doesn't apply."]}, "run_times": {"this_property": ["r²SCAN DFPT Γ-point phonons, permittivity and Born charges with their ground state (60 atoms, 20 k-points, further k-points of its own for the field's response): 6.3 min on 16 vCPUs (AMD EPYC).", "r²SCAN single point with band energies, 2 runs (60 atoms, 20 k-points, bands at 105 k-points): 67 to 90 s each on 16 vCPUs (Intel Xeon).", "Together these used 2.4 vCPU-hours."]}}